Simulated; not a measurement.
{"formula": "Sr8As5Br", "space_group": "I-4", "property": "Bader charges", "method": {"name": "r²SCAN+rVV10, with Bader's analysis of the density", "program": "our DFT code", "known_error": "In our tests on over 100 crystals, our DFT code's and VASP's mean charges of an element differed by 0.01 e in the median, and by about 0.3 e at most, in perchlorates, where our DFT code's match a calculation with all the electrons."}, "notes": ["A Bader charge is not an oxidation state: in a salt it's usually smaller, and in an alloy it also counts how the atoms share the space.", "Our own script averages the atoms' charges, and gives any maximum of the density on a bond between two like atoms of a non-metal or metalloid to those atoms.", "The remaining notes are on the crystal's structure and ground state.", "The gap in r²SCAN+rVV10 is typically 20 to 30% too narrow, by our tests."], "values": {"mean_charges_e": {"Sr": 1.39, "As": -2.03, "Br": -0.92}, "mean_basin_volumes_Å3": {"Sr": 20.7, "As": 43.7, "Br": 38.1}}, "structure": {"cell": {"a": 9.457, "c": 9.433}, "sites": [["Sr", "8g", 0.0702, 0.3109, 0.9312], ["Sr", "8g", 0.0726, 0.17, 0.3067], ["As", "2a", 0, 0, 0], ["As", "8g", 0.1323, 0.2484, 0.6194], ["Br", "2c", 0, 0.5, 0.25]], "relaxed_in": "r²SCAN+rVV10", "starting_structure": "a calculated one, made by putting other elements into a structure from the Materials Project or the Crystallography Open Database and relaxing it with the learned potential PET-OMat"}, "ground_state": {"method": "r²SCAN+rVV10", "program": "our DFT code", "energy_above_hull_meV_per_atom": 0, "magnetic_order": "none"}, "run_times": {"this_property": ["Our DFT code, r²SCAN+rVV10 single point with Bader charges (14 atoms, 96 k-points): 96 s on 4 vCPUs (Intel Xeon)."]}}